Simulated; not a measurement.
{"material": "amorphous Zn₇₄Si₂₆ oxide", "nominal_atomic_percent": {"O": 55.75, "Si": 11.5, "Zn": 32.74}, "how_its_cells_were_made": "The learned potential PET-MAD-S 1.6 cooled 6 melts of about 100 atoms (starting temperature 3100 to 4000 K) at 69 to 87 K/ps, with its pressure corrected to DFT's, to 45% of their starting temperature, and then to 300 K in a few ps. VASP, in r²SCAN+rVV10 without spin, then relaxed each glass's atoms and volume at 0 K. Springs kept the hot anions from pairing. So fast a quench leaves more disorder than a real glass has, and the composition may really crystallise or unmix.", "cells": 6, "density": {"method": "The volume that VASP's r²SCAN+rVV10 gave after the learned potential's quench.", "known_error": "It was 4% from the measured density (root mean square) in 45 oxide glasses and dense films.", "g_per_cm3": 4.5}, "thermal_conductivity": {"method": "Calculated by the harmonic theory of Allen and Feldman, in r²SCAN+rVV10 without spin, by our plane-wave PAW DFT code. That relaxed each cell's atoms again at its volume, to 0.003 eV/Å, and found its force constants by perturbation theory, at 500 eV and Γ. They were interpolated to 4×4×4 wavevectors, with the long-ranged forces of the Born charges. A mode's diffusivity sums its couplings to the others by the heat flux, and we gave that sum's delta function a Gaussian's standard deviation of 1.1 meV, which is four spacings of the lower half of the modes. The modes have Bose–Einstein statistics, and the structure is frozen at every temperature. Anharmonicity, the long free paths of sound waves, any electrons' heat and a film's interfaces are left out.", "known_error": "It usually reads low, and it failed its check on films. For about 55 bulk oxide glasses at room temperature, it gave a median 0.8 of the measured value, and 0.65 to 1.1 for eight in ten. About a quarter of those were measured as diffusivities, which we multiplied by our own heat capacities. For 19 oxide and nitride films the median was 0.8 too, but that range was 0.5 to 1.6, and it predicted the changes between one laboratory's films no better than assuming none. In–Zn and In–Ga–Zn oxides read 0.45 to 0.75, and no oxide of Hf or Zr could be checked. Other temperatures are nearly unchecked, and the cold values can be much lower still, as Si₃N₄'s was at 100 K.", "numerical_tests": "In tests on three to fourteen oxide cells each, other k-points, a higher cutoff or HSE06 moved the value at 300 K by under 2%. Twice the atoms moved Al₂O₃'s by 2%, and SiO₂'s by −1 ± 8%. VASP's force constants, with our own sum, agreed within 3% in two cells.", "at_300_k_w_per_m_k": 0.656, "its_standard_error_over_the_cells": 0.007, "by_cell_at_300_k_w_per_m_k": {"1": 0.658, "2": 0.69, "3": 0.638, "4": 0.645, "5": 0.651, "6": 0.654}, "thermal_diffusivity_at_300_k_mm2_per_s": 0.269, "by_temperature_w_per_m_k": {"100 K": 0.41, "150 K": 0.513, "200 K": 0.578, "250 K": 0.623, "300 K": 0.656, "400 K": 0.698, "500 K": 0.723, "600 K": 0.739}}, "minimum_thermal_conductivity": {"method": "Cahill and Pohl's formula, for comparison, with the speeds of sound from Voigt's averages of VASP's r²SCAN+rVV10 elastic constants. For those a learned potential proposed how the ions follow a strain.", "known_error": "For about 75 oxides and nitrides, the value at 300 K was a median 1.0 times the measured one, and 0.7 to 1.6 for eight in ten. Such cells' Young's moduli average about a fifth under the measured ones, so the speeds are probably a tenth low.", "longitudinal_and_transverse_speeds_km_per_s": [5.19, 2.65], "at_300_k_w_per_m_k": 0.97, "at_high_temperature_w_per_m_k": 1.1}, "thermodynamics": {"method": "Our harmonic sums over the same r²SCAN+rVV10 modes of our DFT code, at constant volume.", "known_error": "They weren't checked against measurements. They leave out anharmonicity, expansion, the glass transition and the configurational entropy.", "heat_capacity_j_per_g_k": {"100 K": 0.249, "150 K": 0.353, "200 K": 0.434, "250 K": 0.495, "300 K": 0.543, "400 K": 0.607, "500 K": 0.647, "600 K": 0.672}, "vibrational_entropy_at_300_k_j_per_k_and_mole_of_atoms": 20.5, "zero_point_energy_mev_per_atom": 73.5}, "vibrations": {"method": "Our sums over the same harmonic r²SCAN+rVV10 modes and Allen–Feldman diffusivities of our DFT code, with the cells pooled. A participation ratio is 1 where all atoms share a mode's energy equally.", "known_error": "They weren't checked against measurements. In four cells of various glasses, VASP's wavenumbers agreed within about 5 cm⁻¹ (root mean square). So small a cell describes the lowest band poorly, and overstates a localised mode's participation ratio.", "columns": ["per cent of the modes", "their mean diffusivity in mm²/s", "per cent of the conductivity at 300 K", "their mean participation ratio at Γ", "per cent of the infrared intensity at Γ, by the Born charges of every cell"], "by_wavenumber_per_cm": {"0 to 100": [11.3, 0.494, 28.1, 0.28, 1.1], "100 to 200": [21.3, 0.362, 37.8, 0.35, 4.3], "200 to 300": [13.9, 0.226, 14.3, 0.35, 7.4], "300 to 400": [10.5, 0.136, 5.8, 0.27, 8.8], "400 to 500": [11.6, 0.141, 5.7, 0.25, 14.1], "500 to 600": [11.5, 0.159, 5.4, 0.22, 14.1], "600 to 700": [4.9, 0.078, 1.0, 0.1, 3.9], "700 to 800": [1.4, 0.019, 0.1, 0.05, 2.2], "800 to 900": [4.5, 0.07, 0.4, 0.08, 14.1], "900 to 1000": [6.4, 0.159, 1.1, 0.12, 20.6], "1000 to 1100": [2.4, 0.141, 0.3, 0.07, 7.7], "1100 to 1200": [0.3, 0.07, 0.0, 0.02, 1.6]}}, "dielectric_response": {"method": "Perturbation theory in r²SCAN+rVV10 by our DFT code, on a shifted 2×2×2 mesh, with the ions' part from the harmonic modes at Γ. One soft mode can dominate that part in a cell, so these are medians over every cell.", "known_error": "These weren't themselves checked against measurements. In 356 oxide cells both constants were a median 2% above those of a method in VASP, whose static constant erred by about 25% against measured oxides. That one was 1.6 to 1.8 times too high for five of nine films with much La or Zr, and only 0.4 to 0.6 of the four highest measured constants, those of Nb₂O₅, SrTa₂O₆, LaLuO₃ and a bismuth borate.", "electronic_dielectric_constant": 3.29, "static_dielectric_constant": 9.5, "mean_born_charges_e": {"O": -1.86, "Si": 3.15, "Zn": 2.06}}, "run_times": ["r²SCAN+rVV10 relaxation, perturbation theory with a field and Allen–Feldman sums in our DFT code, 6 runs (97 to 102 atoms): 466 to 591 s each on 16 vCPUs (AMD EPYC)."]}